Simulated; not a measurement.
{"formula": "Ca2Pd", "space_group": "P-62m", "property": "optical response and colour of a metal", "method": {"name": "r²SCAN", "program": "dft", "known_error": "In our tests on 21 metals, its reflectance near 633 nm missed the measured one by 4 percentage points in the median, but by 19 to 28 in copper, TiN and AuAl₂, and in an earlier test by 38 in VN."}, "notes": ["The spectrum is that of independent particles, without local fields or spin–orbit coupling. The free electrons' damping isn't calculated, but taken as 0.1 eV. The transitions between bands are smeared by 0.1 eV, and their lifetimes, which would smooth peaks and dips, are left out.", "A reflectance is a flat surface's at normal incidence, and the colour is that of its mirror reflection in daylight. They and ε are means over polarisations. The film is free-standing and has that mean ε, and the sunlight is AM1.5G. The sphere is far smaller than the wavelength, and a value for a range is a mean over photon energy.", "The lowest plasmon is taken as the first energy at which ε₁ rises through zero with an ε₂ under 2, or under 5 if that zero is sharp. The strongest peak of energy loss can lie far higher. Over 8 eV ε₁ often grazes zero, so the plasmon can be many eV wide, and another zero could have counted. Its energy hasn't been tested against measurement."], "caution": "The crystal's structure or ground state is in some doubt; see the notes after the results.", "values": {"unscreened_plasma_energy_of_free_electrons_eV": 2.74, "polarisation_of_plasmon_and_onset": "none, as they are those of the mean ε", "lowest_plasmon_eV": 9.16, "interband_onset_eV": null, "reflectance_percent": {"450 nm": 45, "550 nm": 59, "633 nm": 64, "650 nm": 64}, "permittivity_at_633_nm": {"ε1": -7.9, "ε2": 11}, "interband_ε2": {"0.5 eV": 51, "0.75 eV": 49, "1 eV": 44, "1.25 eV": 27, "1.5 eV": 17, "2 eV": 10, "3 eV": 5.1, "5 eV": 4.1}, "plasmonic_quality_−ε1/ε2_at_633_nm": 0.74, "colour_CIELAB": {"L*": 82, "a*": 0, "b*": 13, "C*": 13}, "sunlight_absorbed_by_an_opaque_piece_percent": 38, "daylight_through_a_10_nm_film_percent": 45, "width_of_hyperbolic_range_eV": 0.0, "absorption_of_a_small_sphere_in_water_um2_per_um3": {"400 to 700 nm": 38, "700 to 1350 nm": 5.8}, "mean_interband_ε2_from_800_to_2500_nm": 38}, "structure": {"cell": {"a": 7.949, "c": 4.423}, "sites": [["Ca", "3f", 0.4113, 0, 0], ["Ca", "3g", 0.7427, 0, 0.5], ["Pd", "1a", 0, 0, 0], ["Pd", "2d", "1/3", "2/3", 0.5]], "relaxed_in": "r²SCAN", "starting_structure": "a calculated one from the Open Quantum Materials Database"}, "ground_state": {"method": "r²SCAN", "program": "dft", "energy_above_hull_meV_per_atom": 37, "magnetic_order": "none"}, "notes_on_the_results": {"notes": ["The free electrons' plasma energy is 2.74 eV (2.8 across c and 2.7 along c). The mean ε₁ first rises through zero at 0.54 eV, but with an ε₂ of 56 that is too damped to count as a plasmon. The lowest zero that is sharp, or has little loss, is the plasmon at 9.16 eV. By axis, the lowest plasmons are: none under 8 eV (a zero at 0.50 eV is too damped) across c and 6.82 eV (a zero at 3.53 eV is too damped) along c.", "Up to 8 eV, the mean ε₂ of the transitions between bands has local peaks of 5.8 at 4.4 eV and 2.4 at 7.5 eV. It is already over 1 at 0.3 eV, the lowest energy that is looked at, so no onset is given. A clear window, in which it stays under 1 just above the plasmon, is looked for only where the plasmon lies under 5 eV.", "At 633 nm, depending on the polarisation, it reflects 60% across c and 70% along c, a contrast of 10 points.", "Between 0.5 and 5 eV, a small sphere of it in water absorbs with its most prominent peak at 3.68 eV, where its cross-section for each volume is 68 μm² per μm³ and ε is −1.6 + 4.2i for the polarisation that absorbs most. By 5 eV that cross-section has risen further, to 115. The sphere's plasmon needs ε₁ near −3.5 and a small ε₂.", "From 3.53 eV to 3.95 eV, ε₁ is negative for one polarisation and positive for another, and that is the widest of several such stretches. But to count as hyperbolic it has to be larger in size than ε₂ in both, and no such range is 0.05 eV wide. Within that stretch it comes nearest at 3.79 eV, where ε is −0.87 + 3.8i across c and 0.96 + 4.3i along c.", "The remaining notes are on the crystal's structure and ground state.", "Another structure of this formula, one built by analogy with a form of Sr₂Pd, in space group Pnma, lies 9 meV per atom below the crystal."]}, "run_times": {"this_property": ["r²SCAN single point with independent-particle optics (9 atoms, 360 k-points, 171 bands, k·p interpolation between the k-points): 80 s on 4 vCPUs (AMD EPYC)."]}}